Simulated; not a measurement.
{"formula": "Ta5Mo", "space_group": "P4/mmm", "property": "relaxed structure and formation energy", "method": {"name": "r²SCAN", "program": "dft", "known_error": "On alloys and other crystals with few anions or none in our tests, it missed measured formation enthalpies by 0.05 eV per atom and volumes by 1.5% on average. Its competing phases and elements may have used any of our builds. Put on one zero, their energies agreed within 0.13 meV per atom in nine of ten, but about one magnetic run in fifty ended in another state."}, "notes": ["A learned potential took the relaxation's first steps, and DFT finished it. No distortion of lower symmetry was looked for, except any that an order of spins or orbitals brings, so the crystal may be unstable against one.", "The values with spin–orbit coupling rest on a further run, with no atom moved. All the others leave it out.", "The hull is built from a list of measured and predicted phases of these elements, in the same method. Most of those were relaxed by a learned potential and then loosely by DFT, which in a few left the potential's cell as it was.", "In our tests the cohesive energies of 22 transition metals missed by 0.4 eV per atom on average, and a compound carries its elements' errors in proportion.", "The states at the Fermi level are averaged over about 0.1 eV.", "A label such as Ta1 counts that element's sites, in the structure's order.", "The formation energy is relative to bcc Ta and bcc Mo.", "Our list of phases has no other structure of this formula, so none was compared."], "values": {"formation_energy_eV_per_atom": -0.069, "energy_above_hull_meV_per_atom": 17, "cohesive_energy_eV_per_atom": 7.64, "band_gap_eV": 0.0, "states_at_fermi_level_per_eV_per_atom": 1.05, "unenhanced_sommerfeld_coefficient_mJ_per_K2_per_mol_of_atoms": 2.48, "density_g_per_cm3": 15.76, "volume_Å3_per_atom": 17.58, "magnetic_order": "none", "formation_energy_with_spin_orbit_eV_per_atom": -0.073, "band_gap_with_spin_orbit_eV": 0.0, "states_at_fermi_level_with_spin_orbit_per_eV_per_atom": 1.05, "dimensions_of_bonding": 3, "is_polar": false, "nearest_neighbours_Å": {"Ta–Mo": 2.79, "Ta–Ta": 2.84}, "neighbours": {"Ta1": "14 Ta (8 at 2.84, 4 at 3.26 and 2 at 3.39 Å)", "Ta2": "4 Mo at 2.79 Å and 10 Ta at 2.89 to 3.39 Å", "Ta3": "13 Ta (8 at 2.84 to 2.89 and 5 at 3.26 to 3.31 Å) and 1 Mo at 3.30 Å", "Mo": "10 Ta (8 at 2.79 and 2 at 3.30 Å) and 4 Mo at 3.26 Å"}, "lowest_mixture_of_other_formulas": [{"formula": "Ta5Mo2", "space_group": "C2/m", "share_of_atoms": 0.583, "formation_energy_eV_per_atom": -0.141, "structure_is_from": "Alexandria"}, {"formula": "Ta", "space_group": "P-42_1m", "share_of_atoms": 0.417, "formation_energy_eV_per_atom": -0.01, "lies_below_the_elements_reference": true, "structure_is_from": "the Materials Project"}], "energy_above_that_mixture_meV_per_atom": 17}, "structure": {"cell": {"a": 3.263, "c": 9.905}, "sites": [["Ta", "1a", 0, 0, 0], ["Ta", "2g", 0, 0, 0.3422], ["Ta", "2h", 0.5, 0.5, 0.1672], ["Mo", "1d", 0.5, 0.5, 0.5]], "relaxed_in": "r²SCAN", "before_relaxation": {"source": "a calculated one from the Alexandria database", "space_group": "P4/mmm", "cell": {"a": 3.267, "c": 9.972}, "sites": [["Ta", "1a", 0, 0, 0], ["Ta", "2g", 0, 0, 0.3414], ["Ta", "2h", 0.5, 0.5, 0.1679], ["Mo", "1d", 0.5, 0.5, 0.5]]}}, "notes_on_the_results": {"notes": ["The relaxed crystal is itself among the listed phases, one from Alexandria.", "No lower state came from starting with parallel or opposed spins."]}, "run_times": {"relaxation_and_ground_state": ["The learned potential PET-MAD, first guess at the structure, which DFT may not use (6 atoms): 10 s on 4 vCPUs (AMD EPYC).", "r²SCAN single point, 13 runs (6 atoms): from 4 s (100 k-points, spin-polarised) to 30 s (288 k-points, spin-polarised, light settings) on 4 vCPUs, summing to 2.4 min.", "r²SCAN relaxation (6 atoms, 384 k-points, 6 steps): 8 s on 16 vCPUs (AMD EPYC).", "r²SCAN relaxation (6 atoms, 864 k-points, 4 steps): 17 s on 4 vCPUs (Intel Xeon 6975P-C).", "r²SCAN single point with band energies (6 atoms, 432 k-points, bands at 205 k-points): 29 s on 4 vCPUs (Intel Xeon Platinum 8124M).", "r²SCAN single point with density of states (6 atoms, 243 k-points, 1,944-point k-mesh for the density of states): 18 s on 4 vCPUs (Intel Xeon Platinum 8488C).", "r²SCAN+SOC single point with density of states (6 atoms, 243 k-points, 1,944-point k-mesh for the density of states): 14 s on 16 vCPUs (AMD EPYC).", "Together these used 20 vCPU-minutes."]}}